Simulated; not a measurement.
{"formula": "MgHg2S3", "space_group": "Imm2", "property": "surface energy and band edges", "of": {"face": "(1 1 0)", "termination": "half a plane of Mg, with S at 0.63 Å beneath it as cut"}, "method": {"name": "r²SCAN+rVV10 on a slab", "program": "dft", "known_error": "In our r²SCAN tests on ten faces, ionisation energies were 0.8 eV too low on average and up to 1.7 (MgO and ZnO), and seven faces' affinities 0.4 eV off on average and up to 1.2; the surface energy is untested."}, "notes": ["The band edges are the crystal's own, and leave out the face's states in the gap.", "The cut leaves half of one plane on each side, and a face that ends in a whole plane can have very different values.", "The cut breaks 5.3 Hg–S (2.55 Å) and 5.3 Mg–S (2.44 Å) bonds per nm², for the two new faces together.", "The slab is bare and stoichiometric. A learned potential (PET-OMat) chose its cut and starting positions, from which r²SCAN+rVV10 relaxed it, with its middle held. A reconstruction may have been missed.", "The values leave out spin–orbit coupling.", "The remaining notes are on the crystal's structure and ground state.", "Without spin–orbit coupling, a narrow gap in r²SCAN+rVV10 of a compound of Sb, Te, Hg or Tl can be too wide as well as too narrow."], "caution": "Some of these results are doubtful; see the notes after them.", "values": {"surface_energy_J_per_m2": 0.62, "ionisation_energy_eV": 6.31, "electron_affinity_eV": 5.38, "gap_at_face_eV": 0.66, "filled_surface_states_above_valence_top_eV": 0.27, "tensile_surface_stress_averaged_over_directions_N_per_m": -0.1, "outer_atoms_move_out_from_slab_middle_A": {"Mg": -1.7}}, "structure": {"cell": {"a": 4.125, "b": 12.313, "c": 5.781}, "sites": [["Mg", "2a", 0, 0, 0], ["Hg", "4d", 0, 0.3348, 0.0057], ["S", "2b", 0, 0.5, 0.2739], ["S", "4d", 0, 0.161, 0.2455]], "relaxed_in": "r²SCAN+rVV10", "starting_structure": "a calculated one from the Alexandria database", "slab": {"atoms": 72, "thickness_A": 23.5, "surface_cell": {"a": 5.78, "b": 12.99, "gamma": 90.0}}}, "ground_state": {"method": "r²SCAN+rVV10", "program": "dft", "energy_above_hull_meV_per_atom": 54, "magnetic_order": "none"}, "notes_on_the_results": {"notes": ["Relaxing forms new Mg–S bonds of 2.42 Å in place of severed ones.", "It moves Mg atoms by up to 2.3 Å, so the values are of a face that has rearranged, and may no longer end as it was cut.", "A calculation of the band edges in HSE06 failed."]}, "run_times": {"this_property": ["The learned potential PET-OMat, first guess at the structure, which DFT may not use (6 atoms): 8 s on 4 vCPUs (Intel Xeon).", "The learned potential PET-OMat, screening and relaxations of candidate slabs, 3 runs (at most 128 atoms): from 27 s (1 face) to 3.5 min (14 faces) on 16 vCPUs, summing to 5.1 min.", "r²SCAN+rVV10 relaxation in a fixed cell (18 atoms, 24 k-points, cell with vacuum, 4 steps): 44 s on 4 vCPUs (AMD EPYC).", "r²SCAN+rVV10 relaxation in a fixed cell, 5 runs (cell with vacuum): from 21 s (24 atoms, 24 k-points, 6 steps) to 3.3 min (48 atoms, 8 k-points, 13 steps) on 16 vCPUs (AMD EPYC), summing to 7.0 min.", "r²SCAN+rVV10 single point, 7 runs: from 17 s (6 atoms, 210 k-points) to 43 s (30 atoms, 6 k-points, cell with vacuum) on 4 vCPUs, summing to 3.2 min.", "r²SCAN+rVV10 single point, 5 runs (cell with vacuum): from 30 s (48 atoms, 6 k-points) to 1.7 min (72 atoms, 15 k-points) on 16 vCPUs (AMD EPYC), summing to 4.3 min.", "r²SCAN+rVV10 single point with band energies, 3 runs (cell with vacuum): from 39 s (24 atoms, 35 k-points, bands at 33 k-points) to 2.9 min (72 atoms, 15 k-points, bands at 18 k-points) on 16 vCPUs (AMD EPYC), summing to 4.6 min.", "r²SCAN+rVV10 single point with band energies (6 atoms, 135 k-points, bands at 1 k-point): 9 s on 4 vCPUs (Intel Xeon).", "HSE06 single point (6 atoms, 135 k-points): 14 s on 16 vCPUs (AMD EPYC).", "HSE06 single point, 2 runs (cell with vacuum): 3.6 min (18 atoms, 12 k-points) and 10 min (30 atoms, 6 k-points) on 16 vCPUs (AMD EPYC).", "HSE06 single point, unfinished (48 atoms, 6 k-points, cell with vacuum): 5.0 h on 16 vCPUs (AMD EPYC).", "Together these used 90 vCPU-hours.", "These runs were for 3 cuts of its faces together."]}}